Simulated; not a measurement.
{"formula": "Ba3Y2MoO9", "space_group": "Immm", "property": "electric field gradients and quadrupole couplings", "method": {"name": "r²SCAN", "program": "dft", "known_error": "In our tests on 74 crystals, 83 quadrupole couplings of various elements lay typically 10% from the measured ones, and within 25% four times in five, though small ones can be far off."}, "notes": ["The gradients are for atoms at rest. Vzz is the tensor's principal value of largest size. A coupling is the size of eQVzz/h, for the isotope's tabulated quadrupole moment Q (Stone, IAEA, INDC(NDS)-0833, 2021). A site's number counts its element's sites in the structure's order.", "The remaining notes are on the crystal's structure and ground state.", "The gap in r²SCAN is typically 20 to 30% too narrow, by our tests."], "caution": "The crystal's structure or ground state is in some doubt; see the notes after the results.", "structure": {"cell": {"a": 6.029, "b": 8.54, "c": 18.07}, "sites": [["Ba", "4g", 0, 0.2381, 0], ["Ba", "8l", 0, 0.259, 0.3382], ["Y", "2b", 0, 0.5, 0.5], ["Y", "2c", 0.5, 0.5, 0], ["Y", "4i", 0, 0, 0.1719], ["Mo", "4j", 0.5, 0, 0.3348], ["O", "4h", 0, 0.2463, 0.5], ["O", "8l", 0, 0.2731, 0.1701], ["O", "8m", 0.2501, 0, 0.0899], ["O", "8m", 0.2698, 0, 0.2613], ["O", "8m", 0.2757, 0, 0.4108]], "relaxed_in": "r²SCAN", "starting_structure": "a calculated one from the Materials Project"}, "values": {"sites": {"Ba1": {"Vzz_1e21_V_per_m2": -2.25, "asymmetry": 0.42, "isotope": "137Ba", "quadrupole_coupling_size_MHz": 12.8, "highest_NQR_line_MHz": 6.59}, "Ba2": {"Vzz_1e21_V_per_m2": -3.72, "asymmetry": 0.54, "isotope": "137Ba", "quadrupole_coupling_size_MHz": 21.2, "highest_NQR_line_MHz": 11.1}, "Y1": {"Vzz_1e21_V_per_m2": 5.67, "asymmetry": 0.67}, "Y2": {"Vzz_1e21_V_per_m2": -22.8, "asymmetry": 0.12}, "Y3": {"Vzz_1e21_V_per_m2": 11.0, "asymmetry": 0.08}, "Mo": {"Vzz_1e21_V_per_m2": 2.39, "asymmetry": 0.66, "isotope": "95Mo", "quadrupole_coupling_size_MHz": 1.27, "highest_NQR_line_MHz": 0.357}, "O1": {"Vzz_1e21_V_per_m2": -5.76, "asymmetry": 0.03, "Vzz_axis": "along b (towards a neighbouring Y)", "isotope": "17O", "quadrupole_coupling_size_MHz": 3.56, "highest_NQR_line_MHz": 1.07}, "O2": {"Vzz_1e21_V_per_m2": 0.87, "asymmetry": 0.18, "Vzz_axis": "towards a neighbouring Mo", "isotope": "17O", "quadrupole_coupling_size_MHz": 0.54, "highest_NQR_line_MHz": 0.161}, "O3": {"Vzz_1e21_V_per_m2": -4.25, "asymmetry": 0.12, "Vzz_axis": "towards a neighbouring Y", "isotope": "17O", "quadrupole_coupling_size_MHz": 2.63, "highest_NQR_line_MHz": 0.786}, "O4": {"Vzz_1e21_V_per_m2": 0.55, "asymmetry": 0.79, "Vzz_axis": "at 88° to its shortest bond (to Mo)", "isotope": "17O", "quadrupole_coupling_size_MHz": 0.341, "highest_NQR_line_MHz": 0.093}, "O5": {"Vzz_1e21_V_per_m2": -0.9, "asymmetry": 0.55, "Vzz_axis": "at 65° to its shortest bond (to Mo)", "isotope": "17O", "quadrupole_coupling_size_MHz": 0.555, "highest_NQR_line_MHz": 0.158}}}, "ground_state": {"method": "r²SCAN", "program": "dft", "energy_above_hull_meV_per_atom": 22, "magnetic_order": "none"}, "notes_on_the_results": {"notes": ["By Löwdin's projections, O1's p orbital along the axis of Vzz holds 1.72 electrons, and the two across it 1.64 each on average; O3's p orbital along the axis of Vzz holds 1.70 electrons, and the two across it 1.65 each on average; O5's p orbital along the axis of Vzz holds 1.66 electrons, and the two across it 1.63 each on average. These counts move charge from anions to cations, so they compare only between sites with like neighbours, and to about 0.03 electron. In our tests an imbalance of under 0.2 electron followed the gradient poorly.", "The remaining notes are on the crystal's structure and ground state.", "The crystal lies 22 meV per atom above another structure of this formula, one built by analogy with a form of Ba₃Er₂MoO₉, in space group C2/c."]}, "run_times": {"this_property": ["r²SCAN single point with electric field gradients (30 atoms, 72 k-points): 9 s on 16 vCPUs (AMD EPYC).", "r²SCAN single point (30 atoms, 72 k-points): 14 s on 16 vCPUs (AMD EPYC).", "Together these used 6.1 vCPU-minutes."]}}